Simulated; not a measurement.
{"material": "amorphous Sn₃₉Zn₃₅Mg₂₆ oxide", "family": "amorphous oxide semiconductors", "design": {"base": "Zn", "second": "Mg", "second_percent": 26, "third": "Sn", "third_percent": 39, "fourth": null, "fourth_percent": 0}, "nominal_atomic_percent": {"Mg": 10.88, "O": 58.16, "Sn": 16.32, "Zn": 14.64}, "method": "One cell of this glass, which learned potentials quenched from the melt and DFT then relaxed. One cell's values scatter about the glass's. Springs kept the hot anions from pairing. So fast a quench leaves more disorder than a real glass has, and the composition may really crystallise or unmix. VASP then calculated the cells in r²SCAN+rVV10 at one k-point, without spin. A cell counts as relaxed if no force is over 0.15 eV/Å. A learned potential proposes how the ions follow a strain or a field, and directions in which it slides are pinned. That can leave one cell's modulus a fifth too high. The moduli are Voigt's averages, an upper bound. Neighbours are counted within 1.32 times the cation's usual distance to its three nearest anions, and their means are over the cations. The mean bond length averages each kind of bond's median. The formation energy is from the elements' crystals and molecules, whose runs had their own cutoff and k-meshes, with no correction. The electrons' responses are plain r²SCAN's. ε∞ is from our DFT code, by perturbation theory on a 3×3×3 mesh, with the cells as VASP had relaxed them. The ions' part of κ is VASP's, with Born charges from a finite field at one k-point. The spectrum is VASP's, of independent electrons on a 3×3×3 mesh, with the empty bands raised by HSE06's shift. Tauc's line is fitted where α is 30,000 to 200,000 per cm, and no gap is given where it ends well below the cells' lowest transitions. The index is at 633 nm, from our DFT code's ε∞, with that spectrum's dispersion.", "check_against_measurements": {"summary": "Against measurements on dense films and bulk glasses of oxides and oxynitrides, this method's mean error, and its root-mean-square error in a change, were: density 1% low and 5% (45 cases); Young's modulus 18% low and 21% (29 cases); index 1% high and 3% (34 cases); dielectric constant κ 3% low and 37% (76 cases); Tauc gap 13% low and 23% (31 cases, and 1 with no value). Over amorphous materials of all sorts, they were 1% high and 2% for 50 bond lengths, and 1% high and 13% for 53 coordination numbers. No formation energy or thermal conductivity was compared. Those cases had ε∞ from VASP's finite field at one k-point, so the index and κ with our DFT code's ε∞ haven't been compared with measurements.", "properties": {"density": {"bar": "met", "least_change_taken_as_resolved": "12%"}, "Young's modulus": {"bar": "missed, with an error in a change of 21% (23% among films), against a bar of 11% and 64% for predicting no change", "least_change_taken_as_resolved": "26%"}, "refractive index": {"bar": "missed, with an error in a change of 4.1% among films, against a bar of 3.5% and 19% for predicting no change", "least_change_taken_as_resolved": "7%"}, "dielectric constant κ": {"bar": "missed, with an error in a change of 37% (45% among films), against a bar of 15% and 90% for predicting no change", "least_change_taken_as_resolved": "57%"}, "mean bond length": {"bar": "missed, with an error in a change of 2.7% among films, against a bar of 2% and 22% for predicting no change", "least_change_taken_as_resolved": "4%"}, "mean coordination number": {"bar": "missed, with an error in a change of 13% (15% among films), against a bar of 10% and 69% for predicting no change", "least_change_taken_as_resolved": "17%"}}}, "atoms_in_the_cell": {"Mg": 11, "O": 57, "Sn": 16, "Zn": 14}, "density_g_per_cm3": 5.71, "youngs_modulus_gpa": 120.92, "mean_coordination": 5.073, "mean_bond_length_angstrom": 2.05, "formation_energy_ev_per_atom": -1.982, "static_dielectric_constant": 13.375, "refractive_index": 2.043, "bulk_modulus_gpa": 112.306, "shear_modulus_gpa": 45.784, "electronic_dielectric_constant": 3.996, "hse06_gap_between_levels_at_gamma_ev": 2.537, "failures": [], "structure_from_the_learned_potential": {"cubic_cell_side_angstrom": 10.532, "positions_angstrom": {"Mg": [[0.61, 10.191, 0.254], [9.589, 5.32, 9.852], [10.207, 7.024, 3.413], [6.175, 3.927, 5.942], [8.765, 0.297, 8.275], [7.466, 1.07, 5.512], [2.886, 0.605, 5.621], [1.305, 7.533, 0.706], [3.507, 3.784, 10.376], [7.004, 6.856, 8.276], [2.98, 3.199, 7.204]], "O": [[4.349, 4.4, 6.057], [9.988, 1.077, 1.259], [0.523, 6.641, 9.557], [2.101, 6.317, 6.938], [4.496, 10.337, 9.346], [2.083, 8.842, 9.688], [6.845, 2.356, 7.057], [8.865, 0.073, 6.38], [3.167, 9.337, 7.031], [0.301, 3.333, 3.053], [0.546, 8.669, 6.906], [7.714, 0.931, 3.556], [2.636, 5.548, 0.52], [5.448, 7.684, 7.416], [2.932, 1.665, 3.877], [7.205, 5.089, 7.192], [5.988, 10.43, 6.239], [8.456, 7.002, 9.652], [10.092, 9.701, 9.092], [3.118, 7.912, 1.735], [9.049, 2.738, 5.66], [5.122, 6.457, 2.604], [4.682, 2.438, 9.385], [4.804, 0.373, 1.508], [2.321, 2.799, 1.235], [8.53, 7.568, 7.086], [1.625, 1.007, 9.591], [2.659, 9.605, 4.45], [6.999, 7.693, 4.962], [4.061, 1.72, 6.664], [10.25, 8.812, 1.364], [2.277, 3.87, 8.829], [9.189, 8.635, 3.849], [8.137, 3.62, 2.174], [1.33, 0.984, 6.8], [5.608, 8.121, 10.486], [1.433, 7.119, 4.176], [2.122, 0.041, 1.61], [5.318, 9.262, 3.627], [7.931, 3.992, 9.728], [6.996, 0.091, 8.95], [7.771, 6.464, 2.224], [2.765, 4.838, 3.104], [6.997, 1.667, 0.675], [10.464, 3.788, 0.232], [7.252, 4.663, 4.442], [4.052, 6.383, 9.134], [9.771, 5.54, 4.819], [1.831, 3.548, 5.639], [10.07, 4.69, 7.838], [5.365, 4.662, 0.712], [9.394, 2.043, 8.887], [5.317, 3.241, 3.414], [0.071, 0.61, 3.81], [7.565, 9.376, 1.496], [3.981, 7.265, 5.212], [0.172, 6.16, 1.733]], "Sn": [[3.442, 3.545, 4.396], [6.18, 10.085, 0.171], [1.328, 1.596, 2.617], [1.561, 10.074, 8.16], [8.843, 2.565, 0.468], [9.13, 10.215, 2.657], [5.407, 1.01, 7.918], [1.292, 4.556, 1.697], [3.588, 9.655, 2.691], [9.104, 3.835, 3.98], [2.107, 8.035, 5.751], [8.482, 3.524, 7.684], [9.955, 7.808, 8.42], [4.44, 6.606, 0.635], [5.388, 8.649, 5.63], [6.443, 4.89, 2.532]], "Zn": [[0.726, 5.042, 6.165], [6.196, 3.26, 10.134], [6.71, 7.941, 2.998], [8.664, 8.87, 5.639], [3.338, 0.926, 0.026], [4.171, 6.148, 6.948], [3.228, 6.68, 3.442], [8.645, 7.669, 0.933], [8.024, 6.166, 5.654], [10.354, 1.118, 5.672], [4.058, 8.433, 8.815], [6.169, 1.598, 2.573], [2.129, 5.821, 8.874], [0.778, 2.744, 9.18]]}}, "structure_relaxed_by_dft": {"cubic_cell_side_angstrom": 10.512, "positions_angstrom": {"Mg": [[0.611, 10.179, 0.249], [9.568, 5.309, 9.832], [10.174, 6.996, 3.412], [6.146, 3.914, 5.963], [8.752, 0.289, 8.268], [7.462, 1.072, 5.501], [2.894, 0.596, 5.611], [1.302, 7.521, 0.709], [3.505, 3.795, 10.347], [6.995, 6.829, 8.261], [2.959, 3.187, 7.178]], "O": [[4.325, 4.401, 6.042], [9.966, 1.071, 1.254], [0.521, 6.628, 9.55], [2.083, 6.318, 6.926], [4.479, 10.332, 9.322], [2.101, 8.812, 9.668], [6.835, 2.346, 7.056], [8.861, 0.079, 6.372], [3.17, 9.34, 7.002], [0.296, 3.321, 3.04], [0.55, 8.661, 6.891], [7.708, 0.932, 3.549], [2.625, 5.544, 0.515], [5.448, 7.682, 7.414], [2.927, 1.652, 3.868], [7.183, 5.076, 7.19], [5.985, 10.418, 6.223], [8.434, 6.983, 9.636], [10.085, 9.678, 9.076], [3.109, 7.894, 1.727], [9.035, 2.726, 5.662], [5.118, 6.443, 2.607], [4.663, 2.439, 9.361], [4.792, 0.38, 1.51], [2.328, 2.782, 1.222], [8.515, 7.55, 7.071], [1.621, 1.004, 9.575], [2.624, 9.591, 4.43], [6.981, 7.674, 4.95], [4.072, 1.737, 6.621], [10.236, 8.802, 1.358], [2.274, 3.864, 8.806], [9.162, 8.608, 3.833], [8.123, 3.604, 2.17], [1.351, 1.008, 6.8], [5.579, 8.118, 10.479], [1.42, 7.096, 4.165], [2.107, 0.032, 1.605], [5.297, 9.253, 3.628], [7.923, 3.99, 9.714], [6.987, 0.072, 8.932], [7.762, 6.433, 2.225], [2.753, 4.824, 3.09], [6.983, 1.658, 0.661], [10.451, 3.779, 0.227], [7.224, 4.626, 4.448], [4.067, 6.337, 9.111], [9.741, 5.526, 4.811], [1.814, 3.539, 5.618], [10.05, 4.692, 7.829], [5.359, 4.655, 0.709], [9.379, 2.034, 8.863], [5.293, 3.232, 3.379], [0.064, 0.611, 3.804], [7.544, 9.351, 1.502], [3.969, 7.251, 5.209], [0.162, 6.15, 1.731]], "Sn": [[3.434, 3.534, 4.383], [6.165, 10.077, 0.175], [1.326, 1.59, 2.609], [1.566, 10.056, 8.145], [8.826, 2.558, 0.467], [9.117, 10.192, 2.647], [5.397, 1.008, 7.897], [1.283, 4.544, 1.688], [3.574, 9.636, 2.68], [9.082, 3.813, 3.977], [2.101, 8.022, 5.732], [8.467, 3.515, 7.671], [9.942, 7.785, 8.4], [4.431, 6.591, 0.641], [5.379, 8.635, 5.623], [6.431, 4.873, 2.534]], "Zn": [[0.722, 5.046, 6.154], [6.183, 3.265, 10.102], [6.708, 7.939, 2.987], [8.658, 8.856, 5.63], [3.336, 0.964, 0.036], [4.162, 6.136, 6.951], [3.223, 6.66, 3.434], [8.637, 7.645, 0.934], [7.994, 6.153, 5.642], [10.355, 1.126, 5.669], [4.066, 8.419, 8.803], [6.15, 1.587, 2.571], [2.123, 5.815, 8.858], [0.772, 2.734, 9.144]]}}, "run_times": ["r²SCAN response to a field in our DFT code, 4 runs (98 to 103 atoms): 26 to 42 s each on one H100."]}